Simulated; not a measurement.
{"formula": "CrNb2O6", "space_group": "C2/c", "property": "lattice thermal conductivity", "of": {"temperature_K": 300}, "method": {"name": "the phonons' Boltzmann equation with three-phonon, four-phonon and isotope scattering but none by spins, and wave-like tunnelling between branches, on forces from r²SCAN+U", "program": "The DFT code, phono3py 4.13 and FourPhonon 1.3, with our own scripts for the force constants", "known_error": "In our test of r²SCAN near 300 K on 44 crystals that are bonded in three dimensions, it lay typically 13% above single crystals' measured values and 50% above polycrystals', and one in ten was off by a factor of 2. None of those was a metal or a magnet, or held hydrogen."}, "notes": ["The crystal is taken as perfectly ordered, and any mixing of its elements on one kind of site, as in a solid solution, would usually lower the conductivity, and greatly if their masses differ widely.", "The conductivity is a mean over directions, for the perfect lattice as it is at 0 K, whether or not that survives to this temperature.", "The force constants were fitted to the forces in 40 randomly displaced supercells, with Born charges found by perturbation theory with PBEsol+U, on the crystal as relaxed in that, with a U of 2.8 eV on Cr.", "The strongest bonds set the cubic forces' share, which says little of a loosely held atom.", "The carriers' medians are weighted by the heat that each mode carries, and that of the free path needn't be the product of the other two. These medians follow whichever modes still carry the heat, so more scattering can raise them.", "The carriers' speed along a direction is only its part that way, and the figures that name no direction are of the mean.", "Branches are counted from the lowest at each wavevector.", "The phonons' mesh has 378 wavevectors, and a listed mode's share of the heat is that of all its equivalent wavevectors together. The modes nearest Γ also stand for the longer waves that the mesh misses, so their shares, and those of the lowest frequencies, depend on the mesh.", "Tunnelling between branches is in the conductivity, and is left out of the shares of the heat and of the medians.", "An element's sites are numbered in the order in which the structure lists them.", "The heat capacity and the diffusivity too are the vibrations' alone.", "Wavevectors q are in the reciprocal axes of the conventional cell.", "The remaining notes are on the crystal's structure and ground state.", "In our tests on oxides, the gap in r²SCAN with a U missed measured ones by 0.5 eV on average, and was about as often too wide as too narrow.", "r²SCAN+U can choose the wrong magnetic order, or give one to a crystal that really has none."], "caution": "Some of these results are doubtful; see the notes after them.", "values": {"conductivity_W_per_m_K": 5.4, "conductivity_by_axis_W_per_m_K": {"a": 3.7, "b": 4.8, "c": 7.7}, "isotopically_pure_conductivity_W_per_m_K": 5.4, "conductivity_in_100_nm_grains_W_per_m_K": 4.0, "conductivity_by_axis_within_one_100_nm_grain_W_per_m_K": {"a": 2.7, "b": 3.5, "c": 5.7}, "frequency_below_which_heat_is_carried_in_100_nm_grains_cm-1": {"50%": 82, "90%": 290}, "percent_of_heat_by_the_lowest_three_branches_in_100_nm_grains": 57, "lattice_thermal_diffusivity_mm2_per_s": 2.3, "isochoric_heat_capacity_MJ_per_m3_K": 2.39, "heat_carriers": {"median_free_path_nm": 31, "median_speed_km_per_s": 3.2, "median_lifetime_ps": 8.6, "percent_of_heat_capacity_that_carries_half_the_heat": 0.95}, "heat_carriers_along_the_best_direction": {"median_speed_km_per_s": 2.8, "median_lifetime_ps": 7.0, "percent_of_heat_capacity_that_carries_half_the_heat": 0.68}, "heat_carriers_along_the_worst_direction": {"median_speed_km_per_s": 2.0, "median_lifetime_ps": 11, "percent_of_heat_capacity_that_carries_half_the_heat": 0.39}, "frequency_below_which_heat_is_carried_cm-1": {"50%": 65, "90%": 226}, "percent_of_heat_by_frequency_cm-1": {"0 to 50": 37, "50 to 100": 31, "100 to 150": 14, "150 to 200": 5, "200 to 250": 4, "250 to 300": 2, "300 to 350": 2, "over 350": 5}, "percent_of_heat_by_branch": {"1": 24, "2": 25, "3": 19, "4": 2, "5": 3, "6": 3, "7 to 54": 22}, "modes_that_carry_the_most_heat": [{"branch": 3, "at": "q = (0, 1/9, 0)", "equivalent_wavevectors": 2, "frequency_cm-1": 43, "speed_km_per_s": 5.3, "lifetime_ps": 34, "percent_of_heat": 3.5}, {"branch": 2, "at": "q = (0, 1/9, 1/7)", "equivalent_wavevectors": 4, "frequency_cm-1": 39, "speed_km_per_s": 3.5, "lifetime_ps": 39, "percent_of_heat": 2.9}, {"branch": 2, "at": "q = (1/3, 0, 0)", "equivalent_wavevectors": 2, "frequency_cm-1": 23, "speed_km_per_s": 3.4, "lifetime_ps": 91, "percent_of_heat": 2.9}, {"branch": 3, "at": "q = (0, 0, 1/7)", "equivalent_wavevectors": 2, "frequency_cm-1": 61, "speed_km_per_s": 6.7, "lifetime_ps": 14, "percent_of_heat": 2.5}, {"branch": 1, "at": "q = (0, 0, 1/7)", "equivalent_wavevectors": 2, "frequency_cm-1": 32, "speed_km_per_s": 3.9, "lifetime_ps": 41, "percent_of_heat": 2.5}, {"branch": 1, "at": "q = (0, 1/9, 1/7)", "equivalent_wavevectors": 4, "frequency_cm-1": 33, "speed_km_per_s": 3.6, "lifetime_ps": 23, "percent_of_heat": 1.9}, {"branch": 3, "at": "q = (1/3, 0, 0)", "equivalent_wavevectors": 2, "frequency_cm-1": 41, "speed_km_per_s": 6.3, "lifetime_ps": 17, "percent_of_heat": 1.9}, {"branch": 2, "at": "q = (1/3, 1/9, −1/7)", "equivalent_wavevectors": 4, "frequency_cm-1": 42, "speed_km_per_s": 3.6, "lifetime_ps": 23, "percent_of_heat": 1.8}], "heat_capacity_weighted_anharmonic_linewidth_percent_of_frequency": 1.9, "cubic_forces_at_classical_thermal_displacements_percent_of_harmonic": 15, "four_phonon_percent_of_heat_carrying_phonons_scattering": 7, "tunnelling_percent_of_conductivity": 9}, "structure": {"cell": {"a": 17.575, "b": 4.744, "c": 5.741, "beta": 99.62}, "sites": [["Cr", "4e", 0, 0.004, 0.25], ["Nb", "8f", 0.1712, 0.249, 0.6391], ["O", "8f", 0.0776, 0.0493, 0.5381], ["O", "8f", 0.1403, 0.4801, 0.8587], ["O", "8f", 0.2231, 0.0411, 0.3514]], "relaxed_in": "r²SCAN+U (U = 1 eV on Cr)", "starting_structure": "a calculated one from the Open Quantum Materials Database"}, "ground_state": {"method": "r²SCAN+U", "program": "dft", "energy_above_hull_meV_per_atom": 50, "magnetic_order": "antiferromagnetic"}, "notes_on_the_results": {"notes": ["The forces are those of the antiferromagnetic state that was calculated, at 0 K. Its spins or orbitals then have less symmetry than the crystal, so the fit averages the force constants over their domains, and misses the harmonic forces by 0.4%. Heat that the spins carry is left out, and so is their scattering of phonons. That scattering would lower the lattice's part, above all where the spins are disordered. In our test at 300 K, MnF₂, MnO and MnTe, and NiO and Fe₂O₃ with a U, came out at 0.7 to 1.4 times their measured conductivities, but Cr₂O₃ at 3.4 times.", "The conductivity would be 7% higher without four-phonon scattering, and 1% lower in the relaxation-time approximation.", "Our own correction for the longest sound waves, which phono3py's mesh samples poorly, gives 13% of the conductivity.", "The grains' walls are taken to scatter every phonon. The conductivity in grains includes 0.49 W/(m K) of tunnelling, which was calculated again with the walls' scattering added to the modes' widths. The values by axis within one grain include tunnelling.", "Tunnelling isn't calculated again for the mean values without four-phonon scattering and with one isotope of each element, but is held at 0.48 W/(m K).", "By the fitted force constants, the lowest optical mode at Γ is 93 cm⁻¹, with 76% of its kinetic energy on Cr and 21% on Nb; and the lowest mode of the waves that double the cell, at the zone-boundary point q = (1, 0, 0), is 15 cm⁻¹, moving the atoms mostly along b, with 67% of its kinetic energy on Nb and 33% on O (11% on O2 and 11% on O3). Under 40 cm⁻¹ the fit can be off by tens of cm⁻¹, and can hide a weak instability. A mode can be low because its atoms are heavy, so these shares needn't show which atom is held most loosely.", "In its harmonic spectrum, by frozen waves, a mode at Γ or on the zone's boundary is too soft, beside the calculation's noise, to be sure of its frequency or that it's real.", "The remaining notes are on the crystal's structure and ground state.", "Another structure of this formula, one built by analogy with a form of CrTa₂O₆, in space group P4_2/mnm, lies 46 meV per atom below the crystal."]}, "run_times": {"this_property": ["Drawing of randomly displaced supercells: 3 s on 4 vCPUs (AMD EPYC).", "r²SCAN+U single point, 44 runs (spin-polarised): from 51 s (108 atoms, 4 k-points) to 8.2 min (180 atoms, 9 k-points) on 16 vCPUs (Intel Xeon), summing to 1.9 h.", "PBEsol+U single point, 3 runs (36 atoms, spin-polarised): from 18 s (24 k-points) to 48 s (84 k-points) on 16 vCPUs (Intel Xeon), summing to 98 s.", "PBEsol+U search for the lowest filling of the orbitals (36 atoms, 8 k-points, spin-polarised, light settings): 27 s on 4 vCPUs (Intel Xeon).", "PBEsol+U relaxation (36 atoms, 24 k-points, spin-polarised, 7 steps): 34 s on 16 vCPUs (Intel Xeon).", "PBEsol+U single point with band energies, 3 runs (36 atoms, 84 k-points, spin-polarised): from 62 s (bands at 45 k-points) to 98 s (bands at 94 k-points) on 16 vCPUs (Intel Xeon), summing to 4.3 min.", "PBEsol+U DFPT permittivity and Born charges with their ground state (36 atoms, 36 k-points, further k-points of its own for the field's response, spin-polarised): 2.1 min on 16 vCPUs (Intel Xeon).", "phono3py and FourPhonon, phonon Boltzmann transport with three-phonon scattering and randomly sampled four-phonon processes, after a fit of force constants to given forces (18 atoms, 378 three-phonon q-points): 4.7 min on 16 vCPUs (Intel Xeon).", "Together these used 33 vCPU-hours."]}}